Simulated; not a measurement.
{"formula": "AgZnFeF6", "space_group": "P-31c", "property": "band gap", "method": {"name": "HSE06, without phonons or spin–orbit coupling", "program": "dft", "known_error": "In our tests on 44 magnetic insulators of 3d metals, HSE06 missed the measured gap, mostly an edge of absorption, by 0.7 eV on average, and was usually too wide."}, "notes": ["Whether the gap is direct is judged in the zone of the magnetic cell, which is twice as large as the crystal's primitive cell and folds its bands.", "Excitations within a partly filled d shell can absorb light far below this gap.", "The remaining notes are on the crystal's structure and ground state.", "r²SCAN+U can choose the wrong magnetic order, or give one to a crystal that really has none."], "structure": {"cell": {"a": 5.319, "c": 10.102}, "sites": [["Ag", "2b", 0, 0, 0], ["Zn", "2c", "1/3", "2/3", 0.25], ["Fe", "2d", "2/3", "1/3", 0.25], ["F", "12i", 0.0119, 0.3786, 0.6441]], "relaxed_in": "r²SCAN+U (U = 2.5 eV on Fe)", "starting_structure": "a calculated one from the Alexandria database"}, "values": {"band_gap_eV": 3.32, "gap_type": "direct", "least_direct_gap_eV": 3.32, "sizes_of_the_largest_moments_within_atomic_spheres_μB": {"Fe": 4.12}}, "ground_state": {"method": "r²SCAN+U", "program": "dft", "energy_above_hull_meV_per_atom": 31, "band_gap_eV": 1.9, "magnetic_order": "antiferromagnetic"}, "run_times": {"this_property": ["HSE06 single point with band energies (36 atoms, 16 k-points, bands at 7 k-points, spin-polarised): 67 s on 32 vCPUs (AMD EPYC)."]}}